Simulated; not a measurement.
{"formula": "Ba2CuSi2O7", "space_group": "P-42_1m", "property": "surface energy and band edges", "of": {"face": "(0 0 1)", "termination": "2 Ba, with 2 O at 1.12 Å beneath it as cut"}, "method": {"name": "r²SCAN on a slab, with HSE06 for the band edges that are marked so", "program": "dft", "known_error": "Magnets with a gap are untested, and on ten faces of other crystals ionisation energies were on average 0.8 eV too low in r²SCAN and 0.4 eV off in HSE06, and up to 1.7 and 1.1 too low."}, "notes": ["The slab was started in the crystal's magnetic order, and no other was tried at the face.", "The moments are sizes, for each element's outermost atoms, however deep those lie. Each is within a sphere whose radius is about 0.4 of its atom's shortest bond, so a change in that bond at the face changes the value by that alone.", "The cut parts a slightly buckled plane of atoms, and a face that ends in the whole plane can have very different values.", "The cut breaks 23.1 Ba–O (2.64 to 2.99 Å) bonds per nm², for the two new faces together.", "The slab's atoms weren't shaken in DFT, so any distortion that orders the orbitals at the face may have been missed. In our tests with a U on six faces whose ions have a choice of orbitals, shaking lowered two surface energies, by 12 and 23%.", "The slab is bare and stoichiometric. A learned potential (PET-OMat) chose its cut and starting positions, from which r²SCAN relaxed it, with its middle held. A reconstruction may have been missed.", "The remaining notes are on the crystal's structure and ground state.", "r²SCAN can choose the wrong magnetic order, or give one to a crystal that really has none."], "caution": "The crystal's structure or ground state is in some doubt; see the notes after the results.", "structure": {"cell": {"a": 8.331, "c": 5.28}, "sites": [["Ba", "4e", 0.1671, 0.6671, 0.4918], ["Cu", "2a", 0, 0, 0], ["Si", "4e", 0.3658, 0.8658, 0.0235], ["O", "2c", 0, 0.5, 0.8716], ["O", "4e", 0.3662, 0.8662, 0.72], ["O", "8f", 0.0788, 0.1974, 0.846]], "relaxed_in": "r²SCAN", "starting_structure": "a measured one from the Crystallography Open Database", "slab": {"atoms": 72, "thickness_A": 15.8, "surface_cell": {"a": 8.33, "b": 8.33, "gamma": 90.0}}}, "values": {"surface_energy_J_per_m2": 0.91, "ionisation_energy_eV": 2.49, "electron_affinity_eV": 0.92, "ionisation_energy_hse06_eV": 3.62, "electron_affinity_hse06_eV": -0.3, "gap_at_face_eV": 1.56, "tensile_surface_stress_averaged_over_directions_N_per_m": -0.6, "outer_atoms_move_out_from_slab_middle_A": {"Ba": -0.41}, "moment_within_spheres_of_topmost_atoms_μB": {"Cu": 0.68}, "their_moment_within_spheres_in_the_crystal_μB": {"Cu": 0.68}}, "ground_state": {"method": "r²SCAN", "program": "dft", "energy_above_hull_meV_per_atom": 25, "magnetic_order": "antiferromagnetic"}, "notes_on_the_results": {"notes": ["The remaining notes are on the crystal's structure and ground state.", "Without a U, the gap in r²SCAN of a compound with moments on an open d shell can be several times too narrow."]}, "run_times": {"this_property": ["The learned potential PET-OMat, first guess at the structure, which DFT may not use (24 atoms): 11 s on 4 vCPUs (AMD EPYC).", "The learned potential PET-OMat, screening and relaxations of candidate slabs, 4 runs: from 2.3 min (at most 96 atoms, 1 face) to 8.1 min (at most 96 atoms, 10 faces) on 16 vCPUs, summing to 18 min.", "r²SCAN relaxation in a fixed cell, 5 runs (spin-polarised, cell with vacuum): from 36 s (48 atoms, 4 k-points, 5 steps) to 11 min (144 atoms, 6 k-points, 7 steps) on 16 vCPUs (AMD EPYC), summing to 17 min.", "r²SCAN single point, 8 runs (spin-polarised): from 24 s (48 atoms, 4 k-points, cell with vacuum) to 13 min (144 atoms, 12 k-points, cell with vacuum) on 16 vCPUs, summing to 23 min.", "r²SCAN single point, 2 runs (24 atoms, spin-polarised): 35 s (36 k-points) and 37 s (45 k-points) on 4 vCPUs (AMD EPYC).", "r²SCAN single point with band energies, 2 runs (spin-polarised, cell with vacuum): 89 s (72 atoms, 9 k-points, bands at 11 k-points) and 17 min (144 atoms, 12 k-points, bands at 17 k-points) on 16 vCPUs (AMD EPYC).", "r²SCAN single point with band energies (24 atoms, 36 k-points, bands at 1 k-point, spin-polarised): 32 s on 4 vCPUs (AMD EPYC).", "HSE06 single point with band energies (24 atoms, 36 k-points, bands at 5 k-points, spin-polarised): 2.0 min on 16 vCPUs (AMD EPYC).", "HSE06 single point, out of memory (96 atoms, 4 k-points, spin-polarised, cell with vacuum): 22 s on 16 vCPUs (Intel Xeon).", "HSE06 single point (48 atoms, 4 k-points, spin-polarised, cell with vacuum): 53 min on 16 vCPUs (AMD EPYC).", "Together these used 35 vCPU-hours.", "These runs were for 3 cuts of its faces together."]}}